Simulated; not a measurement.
{"formula": "La5Cu3", "space_group": "P4/mmm", "property": "Bader charges", "method": {"name": "r²SCAN, with Bader's analysis of the density", "program": "our DFT code", "known_error": "In our tests on over 100 crystals, our DFT code's and VASP's mean charges of an element differed by 0.01 e in the median, and by about 0.3 e at most, in perchlorates, where our DFT code's match a calculation with all the electrons."}, "notes": ["Sites are numbered by element in the order of the structure's list, and are given only where an element's atoms differ by 0.05 e or more.", "A Bader charge is not an oxidation state: in a salt it's usually smaller, and in an alloy it also counts how the atoms share the space.", "Our own script averages the atoms' charges, and gives any maximum of the density on a bond between two like atoms of a non-metal or metalloid to those atoms.", "Electrons between the atoms, as in an electride, count as an atom's unless the density has a maximum there.", "The remaining notes are on the crystal's structure and ground state.", "r²SCAN can give a metal moments that are too large, or that the real one lacks, and can choose the wrong order."], "values": {"mean_charges_e": {"La": 0.8, "Cu": -1.33}, "charges_of_unlike_sites_e": {"La1": 1.22, "La2": 0.7, "La3": 0.69, "Cu1": -1.37, "Cu2": -1.31}, "mean_basin_volumes_Å3": {"La": 28.9, "Cu": 25.9}}, "structure": {"cell": {"a": 3.699, "c": 16.224}, "sites": [["La", "1a", 0, 0, 0], ["La", "2g", 0, 0, 0.2176], ["La", "2h", 0.5, 0.5, 0.3927], ["Cu", "1b", 0, 0, 0.5], ["Cu", "2h", 0.5, 0.5, 0.1137]], "relaxed_in": "r²SCAN", "starting_structure": "a calculated one from the Alexandria database"}, "ground_state": {"method": "r²SCAN", "program": "our DFT code", "energy_above_hull_meV_per_atom": 40, "magnetic_order": "antiferromagnetic"}, "run_times": {"this_property": ["Our DFT code, r²SCAN single point with Bader charges (16 atoms, 196 k-points, spin-polarised): 75 s on 16 vCPUs (AMD EPYC)."]}}